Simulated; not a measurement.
{"formula": "Tl2AgCaCl5", "space_group": "Cmc2_1", "property": "band gap", "method": {"name": "HSE06, without phonons or spin–orbit coupling, but for the values that name the coupling", "program": "dft", "known_error": "In our tests on ten halides of Tl or Pb, HSE06 without spin–orbit coupling missed the measured gap by 0.3 eV on average, either way."}, "notes": ["HSE06's band edges were sought on its k-mesh, at points where the ground state's bands lie at or near their edges, and where its own levels pointed to a narrower gap. So a place that symmetry doesn't fix is usually taken from those bands, and is only rough.", "The change that spin–orbit coupling makes to the gap is from HSE06 made self-consistent with it.", "In our tests on five halides of Tl or Pb, HSE06's gap with the coupling was 0.4 to 1.0 eV narrower than the measured one.", "Coordinates of k are in the reciprocal axes of the conventional cell."], "caution": "The crystal's structure or ground state is in some doubt; see the notes after the results.", "values": {"band_gap_eV": 3.99, "gap_type": "indirect", "valence_top_at": "zone-boundary point k = (0, 1, 0)", "conduction_bottom_at": "near k = (0.5, 0.11, 0.02)", "least_direct_gap_eV": 4.29, "least_direct_gap_at": "zone-boundary point k = (0.5, 0.5, 0)", "band_gap_with_spin_orbit_eV": 3.7, "least_direct_gap_with_spin_orbit_eV": 4.02}, "structure": {"cell": {"a": 4.131, "b": 17.944, "c": 13.118}, "sites": [["Tl", "4a", 0, 0.1086, 0], ["Tl", "4a", 0, 0.1299, 0.3842], ["Ag", "4a", 0, 0.4898, 0.2276], ["Ca", "4a", 0, 0.2051, 0.6798], ["Cl", "4a", 0, 0.0563, 0.6331], ["Cl", "4a", 0, 0.2854, 0.0415], ["Cl", "4a", 0, 0.3092, 0.3168], ["Cl", "4a", 0, 0.3573, 0.6882], ["Cl", "4a", 0, 0.4952, 0.9171]], "relaxed_in": "r²SCAN+rVV10", "starting_structure": "a calculated one from the Alexandria database"}, "ground_state": {"method": "r²SCAN+rVV10", "program": "dft", "energy_above_hull_meV_per_atom": 16, "band_gap_eV": 3.42, "band_gap_with_spin_orbit_eV": 3.06, "magnetic_order": "none"}, "notes_on_the_results": {"notes": ["The remaining notes are on the crystal's structure and ground state.", "The crystal's relaxation moved far from the starting structure."]}, "run_times": {"this_property": ["HSE06 single point with band energies, 2 runs (18 atoms): 52 s (12 k-points, bands at 4 k-points) and 69 s (10 k-points, bands at 5 k-points) on 16 vCPUs (Intel Xeon).", "HSE06+SOC single point with band energies (18 atoms, 10 k-points, bands at 5 k-points): 3.4 min on 32 vCPUs (Intel Xeon).", "Together these used 2.4 vCPU-hours."]}}